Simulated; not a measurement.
{"material": "amorphous In₀.₈Hf₀.₂O₁.₆ on GaN", "family": "amorphous insulators on GaN and silicon carbide", "design": {"channel": "GaN", "host": "In", "guest": "Hf", "share": 0.2, "nitrogen": 0}, "what": "one periodic stack of amorphous In₀.₈Hf₀.₂O₁.₆ and GaN(0001), with two interfaces", "formula": "Ga120Hf9In36H18N120O81", "method": "Quenched from the melt with the learned potential PET-MAD, and partly relaxed in r²SCAN with the channel's inner planes held. The barriers use this stack's line-up, HSE06 edges for the channel, and dielectric-dependent PBE0 edges for the vibrating glass. The channel is two mirrored halves, whose backs are capped with hydrogen and face each other across a gap.", "check_against_measurements": {"summary": "Barriers for holes were compared with 18 photoemission values from three groups, mostly of simple oxides on GaN. A change of insulator within one group's values was 0.63 eV off, against 1.03 eV for predicting no change, but among the metal oxides alone it was hardly better than predicting no change. Barriers for electrons failed the same check (1.6 eV off, no better than no change), and oxynitrides, the interface's own dipole and the other properties are unchecked.", "properties": {"barrier for holes": {"bar": "missed, with an error in a change of 0.63 eV, where 0.5 was allowed and predicting no change gives 1.03", "least_change_taken_as_resolved": "0.65 eV"}}, "failed": {"barrier for electrons": "an error in a change of 1.63 eV, against a bar of 0.50 and 1.60 for predicting no change"}}, "known_limit": "Against 12 measured cases on GaN and SiC, ten of this method's conduction edges were within about 0.8 eV, as often high as low. MgO's was about 3 eV too low, and that of an oxide of Al and Ti 1.5 eV too high. So a change in the barrier for electrons between insulators was no better than predicting none.", "caveats": ["By our own rule, a cell is partly crystallised if its cations' strongest Bragg peak is over half a perfect crystal's. Glassy ones have 0.15 to 0.4 of it, and some lie between.", "The hybrid's gaps of these glasses can miss those of real films by about 2 eV either way. Silica's is 9.9 eV against a measured 8.9 (Afanas'ev and Stesmans, 2000), and MgO's barriers on GaN are 2.3 eV for holes and 0.1 for electrons, against a measured 1.2 and 2.8 (Supardan and colleagues, 2019)."], "quench_ps": 13.8, "partly_crystallised": false, "strongest_bragg_peak_of_the_cations": 0.225, "barriers_ev": {"electrons": -1.596, "holes": 1.63}, "r2scan_gap_at_one_k_point_ev": 1.206, "largest_force_left_ev_angstrom": 0.139, "structure_from_learned_potential": {"lattice_angstrom": [[9.567, 5.524, 0.0], [-9.567, 5.524, 0.0], [0.0, 0.0, 47.279]], "sites_fractional": [["Ga", 0.995, 0.4985, 0.5919], ["Ga", 0.1607, 0.8298, 0.593], ["Ga", 0.9942, 0.9984, 0.5942], ["Ga", 0.1654, 0.3299, 0.5936], ["Ga", 0.3314, 0.6652, 0.5936], ["Ga", 0.3277, 0.1598, 0.5937], ["Ga", 0.4967, 0.4983, 0.5945], ["Ga", 0.6622, 0.8306, 0.5959], ["Ga", 0.4963, 0.9969, 0.5922], ["Ga", 0.6611, 0.3324, 0.5932], ["Ga", 0.828, 0.6644, 0.5945], ["Ga", 0.831, 0.1664, 0.5938], ["N", 0.1642, 0.6654, 0.5794], ["N", 0.3282, 0.9955, 0.5794], ["N", 0.1623, 0.1633, 0.5799], ["N", 0.331, 0.4984, 0.5802], ["N", 0.4969, 0.8304, 0.5798], ["N", 0.4929, 0.3294, 0.58], ["N", 0.6624, 0.6643, 0.5805], ["N", 0.8288, 0.9987, 0.5802], ["N", 0.6639, 0.1663, 0.5799], ["N", 0.8279, 0.4981, 0.5795], ["N", 0.9948, 0.8313, 0.5803], ["N", 0.999, 0.3315, 0.5801], ["Ga", 0.167, 0.6669, 0.5386], ["Ga", 0.3326, 0.9996, 0.5385], ["Ga", 0.1659, 0.1661, 0.5389], ["Ga", 0.3334, 0.4999, 0.539], ["Ga", 0.5002, 0.8326, 0.5389], ["Ga", 0.4989, 0.333, 0.539], ["Ga", 0.666, 0.6666, 0.5394], ["Ga", 0.8325, 0.9994, 0.5393], ["Ga", 0.6667, 0.1669, 0.5388], ["Ga", 0.8324, 0.5001, 0.5386], ["Ga", 0.999, 0.8331, 0.539], ["Ga", 1.0, 0.3327, 0.5388], ["N", 0.0, 0.5, 0.525], ["N", 0.1667, 0.8333, 0.525], ["N", 0.0, 0.0, 0.525], ["N", 0.1667, 0.3333, 0.525], ["N", 0.3333, 0.6667, 0.525], ["N", 0.3333, 0.1667, 0.525], ["N", 0.5, 0.5, 0.525], ["N", 0.6667, 0.8333, 0.525], ["N", 0.5, 0.0, 0.525], ["N", 0.6667, 0.3333, 0.525], ["N", 0.8333, 0.6667, 0.525], ["N", 0.8333, 0.1667, 0.525], ["Ga", 0.0, 0.5, 0.4836], ["Ga", 0.1667, 0.8333, 0.4836], ["Ga", 0.0, 0.0, 0.4836], ["Ga", 0.1667, 0.3333, 0.4836], ["Ga", 0.3333, 0.6667, 0.4836], ["Ga", 0.3333, 0.1667, 0.4836], ["Ga", 0.5, 0.5, 0.4836], ["Ga", 0.6667, 0.8333, 0.4836], ["Ga", 0.5, 0.0, 0.4836], ["Ga", 0.6667, 0.3333, 0.4836], ["Ga", 0.8333, 0.6667, 0.4836], ["Ga", 0.8333, 0.1667, 0.4836], ["N", 0.1667, 0.6667, 0.47], ["N", 0.3333, 1.0, 0.47], ["N", 0.1667, 0.1667, 0.47], ["N", 0.3333, 0.5, 0.47], ["N", 0.5, 0.8333, 0.47], ["N", 0.5, 0.3333, 0.47], ["N", 0.6667, 0.6667, 0.47], ["N", 0.8333, 1.0, 0.47], ["N", 0.6667, 0.1667, 0.47], ["N", 0.8333, 0.5, 0.47], ["N", 0.0, 0.8333, 0.47], ["N", 1.0, 0.3333, 0.47], ["Ga", 0.1667, 0.6667, 0.4286], ["Ga", 0.3333, 1.0, 0.4286], ["Ga", 0.1667, 0.1667, 0.4286], ["Ga", 0.3333, 0.5, 0.4286], ["Ga", 0.5, 0.8333, 0.4286], ["Ga", 0.5, 0.3333, 0.4286], ["Ga", 0.6667, 0.6667, 0.4286], ["Ga", 0.8333, 1.0, 0.4286], ["Ga", 0.6667, 0.1667, 0.4286], ["Ga", 0.8333, 0.5, 0.4286], ["Ga", 0.0, 0.8333, 0.4286], ["Ga", 1.0, 0.3333, 0.4286], ["N", 0.0, 0.5, 0.4151], ["N", 0.1667, 0.8333, 0.4151], ["N", 0.0, 0.0, 0.4151], ["N", 0.1667, 0.3333, 0.4151], ["N", 0.3333, 0.6667, 0.4151], ["N", 0.3333, 0.1667, 0.4151], ["N", 0.5, 0.5, 0.4151], ["N", 0.6667, 0.8333, 0.4151], ["N", 0.5, 0.0, 0.4151], ["N", 0.6667, 0.3333, 0.4151], ["N", 0.8333, 0.6667, 0.4151], ["N", 0.8333, 0.1667, 0.4151], ["Ga", 0.0, 0.5, 0.3737], ["Ga", 0.1667, 0.8333, 0.3737], ["Ga", 0.0, 0.0, 0.3737], ["Ga", 0.1667, 0.3333, 0.3737], ["Ga", 0.3333, 0.6667, 0.3737], ["Ga", 0.3333, 0.1667, 0.3737], ["Ga", 0.5, 0.5, 0.3737], ["Ga", 0.6667, 0.8333, 0.3737], ["Ga", 0.5, 0.0, 0.3737], ["Ga", 0.6667, 0.3333, 0.3737], ["Ga", 0.8333, 0.6667, 0.3737], ["Ga", 0.8333, 0.1667, 0.3737], ["N", 0.1667, 0.6667, 0.3602], ["N", 0.3333, 1.0, 0.3602], ["N", 0.1667, 0.1667, 0.3602], ["N", 0.3333, 0.5, 0.3602], ["N", 0.5, 0.8333, 0.3602], ["N", 0.5, 0.3333, 0.3602], ["N", 0.6667, 0.6667, 0.3602], ["N", 0.8333, 1.0, 0.3602], ["N", 0.6667, 0.1667, 0.3602], ["N", 0.8333, 0.5, 0.3602], ["N", 0.0, 0.8333, 0.3602], ["N", 1.0, 0.3333, 0.3602], ["H", 0.3333, 1.0, 0.3386], ["H", 0.1667, 0.1667, 0.3386], ["H", 0.3333, 0.5, 0.3386], ["H", 0.5, 0.8333, 0.3386], ["H", 0.6667, 0.6667, 0.3386], ["H", 0.6667, 0.1667, 0.3386], ["H", 0.8333, 0.5, 0.3386], ["H", 0.0, 0.8333, 0.3386], ["H", 1.0, 0.3333, 0.3386], ["Ga", 0.9993, 0.5038, 0.9987], ["Ga", 0.1662, 0.8317, 0.0023], ["Ga", 0.0033, 0.9991, 0.9995], ["Ga", 0.1686, 0.3323, 0.0005], ["Ga", 0.3313, 0.6658, 1.0], ["Ga", 0.3341, 0.1666, 0.9999], ["Ga", 0.5039, 0.5037, 0.9997], ["Ga", 0.6678, 0.8354, 0.9972], ["Ga", 0.5004, 0.9981, 0.0012], ["Ga", 0.669, 0.3396, 0.9995], ["Ga", 0.838, 0.6698, 0.0001], ["Ga", 0.8378, 0.1659, 0.0007], ["N", 0.1658, 0.6647, 0.0144], ["N", 0.3345, 0.001, 0.0139], ["N", 0.1699, 0.1678, 0.0141], ["N", 0.3355, 0.5, 0.0134], ["N", 0.4998, 0.8317, 0.0135], ["N", 0.5009, 0.3347, 0.0132], ["N", 0.6698, 0.6696, 0.0128], ["N", 0.8345, 0.9986, 0.0133], ["N", 0.6692, 0.1696, 0.0126], ["N", 0.8345, 0.501, 0.0139], ["N", 0.0012, 0.8337, 0.0146], ["N", 0.0026, 0.3371, 0.0128], ["Ga", 0.1665, 0.6658, 0.055], ["Ga", 0.3336, 0.0005, 0.055], ["Ga", 0.167, 0.1666, 0.0548], ["Ga", 0.3338, 0.4999, 0.0546], ["Ga", 0.5004, 0.8327, 0.0545], ["Ga", 0.5002, 0.3337, 0.0545], ["Ga", 0.6673, 0.6676, 0.0542], ["Ga", 0.8332, 0.999, 0.0543], ["Ga", 0.6674, 0.1676, 0.0544], ["Ga", 0.8339, 0.5003, 0.0548], ["Ga", 0.9997, 0.8335, 0.0552], ["Ga", 0.0006, 0.3345, 0.0544], ["N", 0.0, 0.5, 0.0685], ["N", 0.1667, 0.8333, 0.0685], ["N", 0.0, 0.0, 0.0685], ["N", 0.1667, 0.3333, 0.0685], ["N", 0.3333, 0.6667, 0.0685], ["N", 0.3333, 0.1667, 0.0685], ["N", 0.5, 0.5, 0.0685], ["N", 0.6667, 0.8333, 0.0685], ["N", 0.5, 0.0, 0.0685], ["N", 0.6667, 0.3333, 0.0685], ["N", 0.8333, 0.6667, 0.0685], ["N", 0.8333, 0.1667, 0.0685], ["Ga", 0.0, 0.5, 0.1099], ["Ga", 0.1667, 0.8333, 0.1099], ["Ga", 0.0, 0.0, 0.1099], ["Ga", 0.1667, 0.3333, 0.1099], ["Ga", 0.3333, 0.6667, 0.1099], ["Ga", 0.3333, 0.1667, 0.1099], ["Ga", 0.5, 0.5, 0.1099], ["Ga", 0.6667, 0.8333, 0.1099], ["Ga", 0.5, 0.0, 0.1099], ["Ga", 0.6667, 0.3333, 0.1099], ["Ga", 0.8333, 0.6667, 0.1099], ["Ga", 0.8333, 0.1667, 0.1099], ["N", 0.1667, 0.6667, 0.1234], ["N", 0.3333, 1.0, 0.1234], ["N", 0.1667, 0.1667, 0.1234], ["N", 0.3333, 0.5, 0.1234], ["N", 0.5, 0.8333, 0.1234], ["N", 0.5, 0.3333, 0.1234], ["N", 0.6667, 0.6667, 0.1234], ["N", 0.8333, 1.0, 0.1234], ["N", 0.6667, 0.1667, 0.1234], ["N", 0.8333, 0.5, 0.1234], ["N", 0.0, 0.8333, 0.1234], ["N", 1.0, 0.3333, 0.1234], ["Ga", 0.1667, 0.6667, 0.1648], ["Ga", 0.3333, 1.0, 0.1648], ["Ga", 0.1667, 0.1667, 0.1648], ["Ga", 0.3333, 0.5, 0.1648], ["Ga", 0.5, 0.8333, 0.1648], ["Ga", 0.5, 0.3333, 0.1648], ["Ga", 0.6667, 0.6667, 0.1648], ["Ga", 0.8333, 1.0, 0.1648], ["Ga", 0.6667, 0.1667, 0.1648], ["Ga", 0.8333, 0.5, 0.1648], ["Ga", 0.0, 0.8333, 0.1648], ["Ga", 1.0, 0.3333, 0.1648], ["N", 0.0, 0.5, 0.1783], ["N", 0.1667, 0.8333, 0.1783], ["N", 0.0, 0.0, 0.1783], ["N", 0.1667, 0.3333, 0.1783], ["N", 0.3333, 0.6667, 0.1783], ["N", 0.3333, 0.1667, 0.1783], ["N", 0.5, 0.5, 0.1783], ["N", 0.6667, 0.8333, 0.1783], ["N", 0.5, 0.0, 0.1783], ["N", 0.6667, 0.3333, 0.1783], ["N", 0.8333, 0.6667, 0.1783], ["N", 0.8333, 0.1667, 0.1783], ["Ga", 0.0, 0.5, 0.2197], ["Ga", 0.1667, 0.8333, 0.2197], ["Ga", 0.0, 0.0, 0.2197], ["Ga", 0.1667, 0.3333, 0.2197], ["Ga", 0.3333, 0.6667, 0.2197], ["Ga", 0.3333, 0.1667, 0.2197], ["Ga", 0.5, 0.5, 0.2197], ["Ga", 0.6667, 0.8333, 0.2197], ["Ga", 0.5, 0.0, 0.2197], ["Ga", 0.6667, 0.3333, 0.2197], ["Ga", 0.8333, 0.6667, 0.2197], ["Ga", 0.8333, 0.1667, 0.2197], ["N", 0.1667, 0.6667, 0.2333], ["N", 0.3333, 1.0, 0.2333], ["N", 0.1667, 0.1667, 0.2333], ["N", 0.3333, 0.5, 0.2333], ["N", 0.5, 0.8333, 0.2333], ["N", 0.5, 0.3333, 0.2333], ["N", 0.6667, 0.6667, 0.2333], ["N", 0.8333, 1.0, 0.2333], ["N", 0.6667, 0.1667, 0.2333], ["N", 0.8333, 0.5, 0.2333], ["N", 0.0, 0.8333, 0.2333], ["N", 1.0, 0.3333, 0.2333], ["H", 0.3333, 1.0, 0.2548], ["H", 0.1667, 0.1667, 0.2548], ["H", 0.3333, 0.5, 0.2548], ["H", 0.5, 0.8333, 0.2548], ["H", 0.6667, 0.6667, 0.2548], ["H", 0.6667, 0.1667, 0.2548], ["H", 0.8333, 0.5, 0.2548], ["H", 0.0, 0.8333, 0.2548], ["H", 1.0, 0.3333, 0.2548], ["In", 0.1318, 0.9851, 0.6575], ["O", 0.4546, 0.2759, 0.7441], ["In", 0.3308, 0.9892, 0.9415], ["O", 0.9147, 0.8896, 0.7998], ["O", 0.3536, 0.7777, 0.7238], ["O", 0.0654, 0.3875, 0.6911], ["In", 0.77, 0.1118, 0.7662], ["In", 0.5332, 0.9504, 0.8166], ["O", 0.0105, 0.8108, 0.6856], ["O", 0.5026, 0.0076, 0.9619], ["O", 0.2015, 0.5399, 0.7887], ["O", 0.7092, 0.8975, 0.7417], ["O", 0.2334, 0.4861, 0.8608], ["O", 0.1067, 0.1498, 0.8498], ["O", 0.3345, 0.5005, 0.9169], ["In", 0.4606, 0.5074, 0.8845], ["O", 0.9329, 0.2674, 0.7406], ["O", 0.0645, 0.7635, 0.7851], ["In", 0.9795, 0.6443, 0.6573], ["O", 0.4933, 0.2907, 0.8064], ["O", 0.4433, 0.426, 0.8459], ["In", 0.8901, 0.3955, 0.7132], ["O", 0.7683, 0.4318, 0.7416], ["O", 0.3197, 0.6624, 0.6328], ["O", 0.5807, 0.1125, 0.9073], ["O", 0.5572, 0.609, 0.8034], ["O", 0.3889, 0.7462, 0.833], ["In", 0.1448, 0.4851, 0.6514], ["In", 0.5598, 0.93, 0.7184], ["In", 0.6058, 0.9585, 0.8829], ["O", 0.1214, 0.6201, 0.9087], ["Hf", 0.1154, 0.3296, 0.774], ["O", 0.3882, 0.9306, 0.7883], ["O", 0.7115, 0.6317, 0.7535], ["In", 0.8961, 0.0408, 0.8282], ["In", 0.357, 0.1513, 0.7095], ["O", 0.9497, 0.9784, 0.9035], ["O", 0.8247, 0.1701, 0.633], ["In", 0.6529, 0.1711, 0.652], ["O", 0.7519, 0.6546, 0.8492], ["O", 0.6783, 0.3535, 0.9598], ["O", 0.3026, 0.1383, 0.6324], ["Hf", 0.6341, 0.4893, 0.8223], ["In", 0.3542, 0.5447, 0.8191], ["O", 0.8157, 0.5547, 0.8006], ["O", 0.4899, 0.9996, 0.6311], ["O", 0.0005, 0.874, 0.8598], ["O", 0.1746, 0.6664, 0.6794], ["O", 0.6567, 0.8289, 0.6338], ["O", 0.4947, 0.3384, 0.6857], ["O", 0.2235, 0.4048, 0.7367], ["Hf", 0.1401, 0.0275, 0.8845], ["O", 0.7049, 0.9473, 0.8008], ["O", 0.246, 0.9926, 0.7413], ["O", 0.4943, 0.4866, 0.6337], ["O", 0.9616, 0.8148, 0.7416], ["In", 0.4816, 0.1453, 0.7727], ["O", 0.6581, 0.8378, 0.959], ["Hf", 0.8904, 0.6195, 0.7601], ["O", 0.2005, 0.1724, 0.687], ["In", 0.9858, 0.1252, 0.9377], ["In", 0.7025, 0.7803, 0.7791], ["O", 0.938, 0.2086, 0.7974], ["O", 0.911, 0.227, 0.8544], ["In", 0.3367, 0.314, 0.654], ["O", 0.5103, 0.5059, 0.96], ["O", 0.5893, 0.0808, 0.8516], ["In", 0.6822, 0.1817, 0.9451], ["O", 0.4311, 0.7891, 0.8985], ["In", 0.8285, 0.8139, 0.7101], ["O", 0.0064, 0.297, 0.9124], ["O", 0.1652, 0.3212, 0.9609], ["O", 0.8578, 0.6632, 0.9618], ["O", 0.6413, 0.3263, 0.6322], ["O", 0.3098, 0.9742, 0.6838], ["O", 0.6638, 0.1727, 0.7964], ["O", 0.0475, 0.6053, 0.7338], ["O", 0.1836, 0.907, 0.91], ["O", 0.3488, 0.1692, 0.9602], ["O", 0.9919, 0.4988, 0.6305], ["In", 0.215, 0.5683, 0.7189], ["O", 0.0063, 0.5267, 0.9594], ["In", 0.1458, 0.4821, 0.9373], ["In", 0.7756, 0.264, 0.8321], ["O", 0.2461, 0.3335, 0.8035], ["In", 0.0583, 0.2065, 0.7121], ["Hf", 0.0918, 0.2962, 0.8755], ["O", 0.8252, 0.6526, 0.6333], ["In", 0.2445, 0.6854, 0.8719], ["O", 0.8667, 0.6635, 0.9079], ["Hf", 0.8146, 0.7888, 0.8834], ["In", 0.5392, 0.2304, 0.8778], ["In", 0.603, 0.4597, 0.7246], ["Hf", 0.027, 0.6979, 0.9347], ["O", 0.1784, 0.3357, 0.6333], ["O", 0.625, 0.675, 0.9053], ["O", 0.1689, 0.8274, 0.9636], ["O", 0.6741, 0.6243, 0.6949], ["In", 0.3332, 0.838, 0.6533], ["O", 0.6569, 0.0369, 0.6818], ["O", 0.8427, 0.1658, 0.9613], ["In", 0.4883, 0.7034, 0.9364], ["O", 0.9042, 0.013, 0.6935], ["O", 0.152, 0.8252, 0.6327], ["O", 0.0805, 0.1364, 0.7552], ["In", 0.2249, 0.7342, 0.8006], ["Hf", 0.3052, 0.2145, 0.826], ["In", 0.6622, 0.5008, 0.658], ["O", 0.9838, 0.9989, 0.6331], ["O", 0.3347, 0.1282, 0.8631], ["In", 0.8083, 0.9946, 0.6542], ["O", 0.7463, 0.9157, 0.8627], ["O", 0.3138, 0.6493, 0.9615], ["In", 0.1698, 0.8151, 0.7142], ["O", 0.1187, 0.6987, 0.8399], ["O", 0.1992, 0.2196, 0.9028], ["O", 0.6927, 0.3752, 0.851], ["O", 0.5232, 0.3751, 0.9074], ["O", 0.5993, 0.0995, 0.7425], ["Hf", 0.0931, 0.9713, 0.7692], ["In", 0.6874, 0.5321, 0.9358], ["In", 0.9585, 0.7386, 0.8263], ["O", 0.2224, 0.054, 0.8014], ["O", 0.0254, 0.0014, 0.962], ["O", 0.8196, 0.4611, 0.6798], ["In", 0.3406, 0.3278, 0.9382]]}, "structure_after_r2scan": {"lattice_angstrom": [[9.567, 5.524, 0.0], [-9.567, 5.524, 0.0], [0.0, 0.0, 47.279]], "sites_fractional": [["Ga", 0.9977, 0.4987, 0.5917], ["Ga", 0.1639, 0.8304, 0.5926], ["Ga", 0.9975, 0.9985, 0.5938], ["Ga", 0.1686, 0.3301, 0.5933], ["Ga", 0.3343, 0.6657, 0.593], ["Ga", 0.3307, 0.1604, 0.5933], ["Ga", 0.5001, 0.4994, 0.5945], ["Ga", 0.6653, 0.8314, 0.5957], ["Ga", 0.4995, 0.9977, 0.592], ["Ga", 0.6637, 0.3328, 0.593], ["Ga", 0.8311, 0.6649, 0.5943], ["Ga", 0.8343, 0.167, 0.5933], ["N", 0.1666, 0.6659, 0.5793], ["N", 0.3312, 0.996, 0.5794], ["N", 0.1652, 0.1636, 0.5798], ["N", 0.334, 0.4988, 0.5801], ["N", 0.5001, 0.8314, 0.5798], ["N", 0.4958, 0.3304, 0.5801], ["N", 0.6654, 0.6651, 0.5806], ["N", 0.8318, 0.999, 0.5802], ["N", 0.6668, 0.1671, 0.5799], ["N", 0.8306, 0.4985, 0.5795], ["N", 0.9975, 0.8315, 0.5803], ["N", 0.0023, 0.3324, 0.58], ["Ga", 0.1672, 0.667, 0.5383], ["Ga", 0.3329, 0.9996, 0.5383], ["Ga", 0.1662, 0.1662, 0.5387], ["Ga", 0.3338, 0.4999, 0.5388], ["Ga", 0.5006, 0.8329, 0.5387], ["Ga", 0.4992, 0.3332, 0.5388], ["Ga", 0.6665, 0.6667, 0.5393], ["Ga", 0.8328, 0.9994, 0.5391], ["Ga", 0.667, 0.167, 0.5386], ["Ga", 0.8327, 0.5002, 0.5385], ["Ga", 0.9992, 0.833, 0.5388], ["Ga", 0.0005, 0.3329, 0.5386], ["N", 0.0, 0.5, 0.525], ["N", 0.1667, 0.8333, 0.525], ["N", 0.0, 0.0, 0.525], ["N", 0.1667, 0.3333, 0.525], ["N", 0.3333, 0.6667, 0.525], ["N", 0.3333, 0.1667, 0.525], ["N", 0.5, 0.5, 0.525], ["N", 0.6667, 0.8333, 0.525], ["N", 0.5, 0.0, 0.525], ["N", 0.6667, 0.3333, 0.525], ["N", 0.8333, 0.6667, 0.525], ["N", 0.8333, 0.1667, 0.525], ["Ga", 0.0, 0.5, 0.4836], ["Ga", 0.1667, 0.8333, 0.4836], ["Ga", 0.0, 0.0, 0.4836], ["Ga", 0.1667, 0.3333, 0.4836], ["Ga", 0.3333, 0.6667, 0.4836], ["Ga", 0.3333, 0.1667, 0.4836], ["Ga", 0.5, 0.5, 0.4836], ["Ga", 0.6667, 0.8333, 0.4836], ["Ga", 0.5, 0.0, 0.4836], ["Ga", 0.6667, 0.3333, 0.4836], ["Ga", 0.8333, 0.6667, 0.4836], ["Ga", 0.8333, 0.1667, 0.4836], ["N", 0.1667, 0.6667, 0.47], ["N", 0.3333, 1.0, 0.47], ["N", 0.1667, 0.1667, 0.47], ["N", 0.3333, 0.5, 0.47], ["N", 0.5, 0.8333, 0.47], ["N", 0.5, 0.3333, 0.47], ["N", 0.6667, 0.6667, 0.47], ["N", 0.8333, 1.0, 0.47], ["N", 0.6667, 0.1667, 0.47], ["N", 0.8333, 0.5, 0.47], ["N", 0.0, 0.8333, 0.47], ["N", 1.0, 0.3333, 0.47], ["Ga", 0.1667, 0.6667, 0.4286], ["Ga", 0.3333, 1.0, 0.4286], ["Ga", 0.1667, 0.1667, 0.4286], ["Ga", 0.3333, 0.5, 0.4286], ["Ga", 0.5, 0.8333, 0.4286], ["Ga", 0.5, 0.3333, 0.4286], ["Ga", 0.6667, 0.6667, 0.4286], ["Ga", 0.8333, 1.0, 0.4286], ["Ga", 0.6667, 0.1667, 0.4286], ["Ga", 0.8333, 0.5, 0.4286], ["Ga", 0.0, 0.8333, 0.4286], ["Ga", 1.0, 0.3333, 0.4286], ["N", 0.0, 0.5, 0.4151], ["N", 0.1667, 0.8333, 0.4151], ["N", 0.0, 0.0, 0.4151], ["N", 0.1667, 0.3333, 0.4151], ["N", 0.3333, 0.6667, 0.4151], ["N", 0.3333, 0.1667, 0.4151], ["N", 0.5, 0.5, 0.4151], ["N", 0.6667, 0.8333, 0.4151], ["N", 0.5, 0.0, 0.4151], ["N", 0.6667, 0.3333, 0.4151], ["N", 0.8333, 0.6667, 0.4151], ["N", 0.8333, 0.1667, 0.4151], ["Ga", 0.0, 0.5, 0.3737], ["Ga", 0.1667, 0.8333, 0.3737], ["Ga", 0.0, 0.0, 0.3737], ["Ga", 0.1667, 0.3333, 0.3737], ["Ga", 0.3333, 0.6667, 0.3737], ["Ga", 0.3333, 0.1667, 0.3737], ["Ga", 0.5, 0.5, 0.3737], ["Ga", 0.6667, 0.8333, 0.3737], ["Ga", 0.5, 0.0, 0.3737], ["Ga", 0.6667, 0.3333, 0.3737], ["Ga", 0.8333, 0.6667, 0.3737], ["Ga", 0.8333, 0.1667, 0.3737], ["N", 0.1667, 0.6667, 0.3602], ["N", 0.3333, 1.0, 0.3602], ["N", 0.1667, 0.1667, 0.3602], ["N", 0.3333, 0.5, 0.3602], ["N", 0.5, 0.8333, 0.3602], ["N", 0.5, 0.3333, 0.3602], ["N", 0.6667, 0.6667, 0.3602], ["N", 0.8333, 1.0, 0.3602], ["N", 0.6667, 0.1667, 0.3602], ["N", 0.8333, 0.5, 0.3602], ["N", 0.0, 0.8333, 0.3602], ["N", 1.0, 0.3333, 0.3602], ["H", 0.3333, 1.0, 0.3386], ["H", 0.1667, 0.1667, 0.3386], ["H", 0.3333, 0.5, 0.3386], ["H", 0.5, 0.8333, 0.3386], ["H", 0.6667, 0.6667, 0.3386], ["H", 0.6667, 0.1667, 0.3386], ["H", 0.8333, 0.5, 0.3386], ["H", 0.0, 0.8333, 0.3386], ["H", 1.0, 0.3333, 0.3386], ["Ga", 0.9989, 0.5039, 0.999], ["Ga", 0.1646, 0.8314, 0.0029], ["Ga", 0.003, 0.0, 0.9995], ["Ga", 0.1683, 0.3332, 0.0006], ["Ga", 0.3311, 0.6665, 1.0], ["Ga", 0.3342, 0.1691, 0.0009], ["Ga", 0.5038, 0.5051, 0.9999], ["Ga", 0.668, 0.8366, 0.9972], ["Ga", 0.4999, 0.9992, 0.001], ["Ga", 0.6691, 0.341, 0.9998], ["Ga", 0.8376, 0.6704, 0.0002], ["Ga", 0.8378, 0.1668, 0.0009], ["N", 0.1655, 0.6647, 0.0144], ["N", 0.334, 0.0018, 0.0137], ["N", 0.1688, 0.1686, 0.0142], ["N", 0.3353, 0.5008, 0.0133], ["N", 0.4998, 0.833, 0.0132], ["N", 0.5017, 0.3369, 0.0134], ["N", 0.6699, 0.6709, 0.0127], ["N", 0.8344, 0.9995, 0.0133], ["N", 0.669, 0.1705, 0.0124], ["N", 0.8348, 0.5021, 0.014], ["N", 0.0005, 0.8346, 0.0147], ["N", 0.0024, 0.3377, 0.0129], ["Ga", 0.1664, 0.6657, 0.0552], ["Ga", 0.3336, 0.0005, 0.0552], ["Ga", 0.1666, 0.1666, 0.055], ["Ga", 0.3338, 0.5001, 0.0547], ["Ga", 0.5004, 0.8328, 0.0545], ["Ga", 0.5003, 0.3341, 0.0548], ["Ga", 0.6674, 0.6679, 0.0543], ["Ga", 0.8331, 0.999, 0.0545], ["Ga", 0.6672, 0.1676, 0.0545], ["Ga", 0.8339, 0.5005, 0.0549], ["Ga", 0.9995, 0.8336, 0.0553], ["Ga", 0.0006, 0.3346, 0.0546], ["N", 0.0, 0.5, 0.0685], ["N", 0.1667, 0.8333, 0.0685], ["N", 0.0, 0.0, 0.0685], ["N", 0.1667, 0.3333, 0.0685], ["N", 0.3333, 0.6667, 0.0685], ["N", 0.3333, 0.1667, 0.0685], ["N", 0.5, 0.5, 0.0685], ["N", 0.6667, 0.8333, 0.0685], ["N", 0.5, 0.0, 0.0685], ["N", 0.6667, 0.3333, 0.0685], ["N", 0.8333, 0.6667, 0.0685], ["N", 0.8333, 0.1667, 0.0685], ["Ga", 0.0, 0.5, 0.1099], ["Ga", 0.1667, 0.8333, 0.1099], ["Ga", 0.0, 0.0, 0.1099], ["Ga", 0.1667, 0.3333, 0.1099], ["Ga", 0.3333, 0.6667, 0.1099], ["Ga", 0.3333, 0.1667, 0.1099], ["Ga", 0.5, 0.5, 0.1099], ["Ga", 0.6667, 0.8333, 0.1099], ["Ga", 0.5, 0.0, 0.1099], ["Ga", 0.6667, 0.3333, 0.1099], ["Ga", 0.8333, 0.6667, 0.1099], ["Ga", 0.8333, 0.1667, 0.1099], ["N", 0.1667, 0.6667, 0.1234], ["N", 0.3333, 1.0, 0.1234], ["N", 0.1667, 0.1667, 0.1234], ["N", 0.3333, 0.5, 0.1234], ["N", 0.5, 0.8333, 0.1234], ["N", 0.5, 0.3333, 0.1234], ["N", 0.6667, 0.6667, 0.1234], ["N", 0.8333, 1.0, 0.1234], ["N", 0.6667, 0.1667, 0.1234], ["N", 0.8333, 0.5, 0.1234], ["N", 0.0, 0.8333, 0.1234], ["N", 1.0, 0.3333, 0.1234], ["Ga", 0.1667, 0.6667, 0.1648], ["Ga", 0.3333, 1.0, 0.1648], ["Ga", 0.1667, 0.1667, 0.1648], ["Ga", 0.3333, 0.5, 0.1648], ["Ga", 0.5, 0.8333, 0.1648], ["Ga", 0.5, 0.3333, 0.1648], ["Ga", 0.6667, 0.6667, 0.1648], ["Ga", 0.8333, 1.0, 0.1648], ["Ga", 0.6667, 0.1667, 0.1648], ["Ga", 0.8333, 0.5, 0.1648], ["Ga", 0.0, 0.8333, 0.1648], ["Ga", 1.0, 0.3333, 0.1648], ["N", 0.0, 0.5, 0.1783], ["N", 0.1667, 0.8333, 0.1783], ["N", 0.0, 0.0, 0.1783], ["N", 0.1667, 0.3333, 0.1783], ["N", 0.3333, 0.6667, 0.1783], ["N", 0.3333, 0.1667, 0.1783], ["N", 0.5, 0.5, 0.1783], ["N", 0.6667, 0.8333, 0.1783], ["N", 0.5, 0.0, 0.1783], ["N", 0.6667, 0.3333, 0.1783], ["N", 0.8333, 0.6667, 0.1783], ["N", 0.8333, 0.1667, 0.1783], ["Ga", 0.0, 0.5, 0.2197], ["Ga", 0.1667, 0.8333, 0.2197], ["Ga", 0.0, 0.0, 0.2197], ["Ga", 0.1667, 0.3333, 0.2197], ["Ga", 0.3333, 0.6667, 0.2197], ["Ga", 0.3333, 0.1667, 0.2197], ["Ga", 0.5, 0.5, 0.2197], ["Ga", 0.6667, 0.8333, 0.2197], ["Ga", 0.5, 0.0, 0.2197], ["Ga", 0.6667, 0.3333, 0.2197], ["Ga", 0.8333, 0.6667, 0.2197], ["Ga", 0.8333, 0.1667, 0.2197], ["N", 0.1667, 0.6667, 0.2333], ["N", 0.3333, 1.0, 0.2333], ["N", 0.1667, 0.1667, 0.2333], ["N", 0.3333, 0.5, 0.2333], ["N", 0.5, 0.8333, 0.2333], ["N", 0.5, 0.3333, 0.2333], ["N", 0.6667, 0.6667, 0.2333], ["N", 0.8333, 1.0, 0.2333], ["N", 0.6667, 0.1667, 0.2333], ["N", 0.8333, 0.5, 0.2333], ["N", 0.0, 0.8333, 0.2333], ["N", 1.0, 0.3333, 0.2333], ["H", 0.3333, 1.0, 0.2548], ["H", 0.1667, 0.1667, 0.2548], ["H", 0.3333, 0.5, 0.2548], ["H", 0.5, 0.8333, 0.2548], ["H", 0.6667, 0.6667, 0.2548], ["H", 0.6667, 0.1667, 0.2548], ["H", 0.8333, 0.5, 0.2548], ["H", 0.0, 0.8333, 0.2548], ["H", 1.0, 0.3333, 0.2548], ["In", 0.1392, 0.987, 0.6572], ["O", 0.4672, 0.2725, 0.7441], ["In", 0.3214, 0.9911, 0.9435], ["O", 0.9233, 0.8863, 0.7995], ["O", 0.3676, 0.7761, 0.7223], ["O", 0.0766, 0.3883, 0.6908], ["In", 0.7809, 0.1116, 0.766], ["In", 0.542, 0.9456, 0.8164], ["O", 0.0201, 0.813, 0.6857], ["O", 0.499, 0.0113, 0.9614], ["O", 0.2086, 0.5359, 0.7885], ["O", 0.7201, 0.89, 0.7405], ["O", 0.2402, 0.4836, 0.8608], ["O", 0.113, 0.1497, 0.8495], ["O", 0.3356, 0.503, 0.9168], ["In", 0.4592, 0.5067, 0.8842], ["O", 0.9436, 0.2669, 0.7402], ["O", 0.0728, 0.7599, 0.7855], ["In", 0.9872, 0.6465, 0.657], ["O", 0.5017, 0.2865, 0.8066], ["O", 0.4509, 0.4239, 0.8459], ["In", 0.9022, 0.3958, 0.7125], ["O", 0.7803, 0.4285, 0.7413], ["O", 0.3256, 0.6639, 0.6322], ["O", 0.6065, 0.1234, 0.9059], ["O", 0.5636, 0.6051, 0.803], ["O", 0.3958, 0.7414, 0.8326], ["In", 0.1534, 0.4869, 0.651], ["In", 0.5734, 0.9279, 0.7176], ["In", 0.6171, 0.9625, 0.8827], ["O", 0.125, 0.6219, 0.9086], ["Hf", 0.1271, 0.3274, 0.7733], ["O", 0.3967, 0.9259, 0.788], ["O", 0.719, 0.6218, 0.755], ["In", 0.9037, 0.0385, 0.8275], ["In", 0.3661, 0.1505, 0.7094], ["O", 0.9504, 0.9795, 0.9028], ["O", 0.8305, 0.1715, 0.6326], ["In", 0.6598, 0.1725, 0.6518], ["O", 0.7589, 0.6545, 0.8485], ["O", 0.6768, 0.3536, 0.9599], ["O", 0.3087, 0.14, 0.6321], ["Hf", 0.6416, 0.4871, 0.8221], ["In", 0.3613, 0.5406, 0.8188], ["O", 0.8258, 0.5456, 0.8014], ["O", 0.496, 0.0018, 0.631], ["O", 0.0048, 0.8732, 0.8597], ["O", 0.1814, 0.6671, 0.6793], ["O", 0.6625, 0.8306, 0.6338], ["O", 0.5034, 0.3392, 0.6858], ["O", 0.2349, 0.4039, 0.7362], ["Hf", 0.1426, 0.0283, 0.8845], ["O", 0.713, 0.9446, 0.7997], ["O", 0.2544, 0.9898, 0.7412], ["O", 0.5007, 0.4883, 0.6339], ["O", 0.9684, 0.8089, 0.7419], ["In", 0.4906, 0.14, 0.7726], ["O", 0.6598, 0.8412, 0.9588], ["Hf", 0.8992, 0.6138, 0.7608], ["O", 0.2106, 0.1732, 0.687], ["In", 0.9837, 0.1251, 0.9376], ["In", 0.7106, 0.7763, 0.7787], ["O", 0.9509, 0.2028, 0.7962], ["O", 0.9148, 0.2246, 0.8533], ["In", 0.344, 0.315, 0.6539], ["O", 0.511, 0.5085, 0.96], ["O", 0.5901, 0.0769, 0.8511], ["In", 0.6825, 0.1826, 0.9456], ["O", 0.4403, 0.7917, 0.8976], ["In", 0.8415, 0.8163, 0.7097], ["O", 0.008, 0.2983, 0.9118], ["O", 0.1643, 0.322, 0.9609], ["O", 0.8564, 0.6632, 0.9616], ["O", 0.6487, 0.3285, 0.6322], ["O", 0.3184, 0.9748, 0.6837], ["O", 0.6741, 0.1712, 0.7962], ["O", 0.06, 0.6047, 0.734], ["O", 0.1838, 0.9083, 0.9105], ["O", 0.3457, 0.1725, 0.9611], ["O", 0.9997, 0.5006, 0.6304], ["In", 0.2258, 0.5675, 0.7186], ["O", 0.0043, 0.5241, 0.9593], ["In", 0.1468, 0.4829, 0.9375], ["In", 0.7747, 0.2619, 0.8329], ["O", 0.2567, 0.3299, 0.803], ["In", 0.0679, 0.2062, 0.7118], ["Hf", 0.0937, 0.2948, 0.8752], ["O", 0.8314, 0.6537, 0.6333], ["In", 0.2518, 0.6848, 0.8723], ["O", 0.8662, 0.6604, 0.9077], ["Hf", 0.8167, 0.7868, 0.8831], ["In", 0.543, 0.2312, 0.8787], ["In", 0.6149, 0.457, 0.7246], ["Hf", 0.0256, 0.6946, 0.9349], ["O", 0.1854, 0.3363, 0.6331], ["O", 0.6261, 0.675, 0.9045], ["O", 0.1635, 0.824, 0.9641], ["O", 0.6855, 0.6246, 0.6955], ["In", 0.3399, 0.8388, 0.6528], ["O", 0.6684, 0.0403, 0.6816], ["O", 0.8425, 0.1656, 0.9614], ["In", 0.4904, 0.7053, 0.9363], ["O", 0.9153, 0.0147, 0.6929], ["O", 0.1583, 0.8269, 0.6325], ["O", 0.0937, 0.1342, 0.7544], ["In", 0.2325, 0.7304, 0.801], ["Hf", 0.3135, 0.2106, 0.8259], ["In", 0.669, 0.5016, 0.658], ["O", 0.9903, 0.9999, 0.6329], ["O", 0.3389, 0.1261, 0.8637], ["In", 0.8162, 0.9968, 0.6537], ["O", 0.7508, 0.9139, 0.8615], ["O", 0.3154, 0.6517, 0.9613], ["In", 0.18, 0.8139, 0.7138], ["O", 0.1261, 0.6952, 0.8403], ["O", 0.2012, 0.2203, 0.9026], ["O", 0.6958, 0.3752, 0.852], ["O", 0.5213, 0.3738, 0.9074], ["O", 0.609, 0.0937, 0.7425], ["Hf", 0.1015, 0.9677, 0.7692], ["In", 0.686, 0.5303, 0.9359], ["In", 0.9666, 0.7357, 0.8267], ["O", 0.2313, 0.0498, 0.8015], ["O", 0.023, 0.0014, 0.9619], ["O", 0.829, 0.4631, 0.6799], ["In", 0.3404, 0.3305, 0.9386]]}, "definitions": "The barrier for holes is the channel's valence edge less the insulator's, and that for electrons is the insulator's conduction edge less the channel's. By our own rule, the glass's valence edge passes over one filled level for every 20 anions, which in oxides usually puts it 0.2 to 0.7 eV under the highest, and with nitrogen can put it further. Its conduction edge passes over up to as many empty levels that are spread over fewer than ten atoms.", "run_times": ["r²SCAN and HSE06 on the channel's crystal (4 atoms): 11 s on 16 vCPUs (Intel Xeon).", "melt, quench and vibrations of the glass with PET-MAD, 6 runs (117 atoms): 931 to 2,139 s each on 4 vCPUs (AMD EPYC, Intel Xeon).", "r²SCAN relaxation of the glass in the DFT code, 6 runs (117 atoms): 132 to 347 s each on 16 vCPUs (AMD EPYC, Intel Xeon).", "levels of the glass in the DFT code, once with HSE06 and twice with dielectric-dependent PBE0, 6 runs (117 atoms): 385 to 1,039 s each on 16 vCPUs (AMD EPYC, Intel Xeon).", "melt and quench of the insulator on the channel with PET-MAD, 10 runs (294 atoms): 788 to 3,379 s each on 16 vCPUs (AMD EPYC, Intel Xeon).", "r²SCAN relaxation of the stack in the DFT code, 10 runs (384 atoms): 342 to 1,810 s each on 16 vCPUs (AMD EPYC, Intel Xeon)."]}